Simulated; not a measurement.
{"formula": "Hf2VFeAl2", "space_group": "Amm2", "property": "Bader charges", "method": {"name": "r²SCAN, with Bader's analysis of the density", "program": "our DFT code", "known_error": "In our tests on over 100 crystals, our DFT code's and VASP's mean charges of an element differed by 0.01 e in the median, and by about 0.3 e at most, in perchlorates, where our DFT code's match a calculation with all the electrons."}, "notes": ["Sites are numbered by element in the order of the structure's list, and are given only where an element's atoms differ by 0.05 e or more.", "A Bader charge is not an oxidation state: in a salt it's usually smaller, and in an alloy it also counts how the atoms share the space.", "Our own script averages the atoms' charges, and gives any maximum of the density on a bond between two like atoms of a non-metal or metalloid to those atoms.", "Electrons between the atoms, as in an electride, count as an atom's unless the density has a maximum there.", "The values leave out spin–orbit coupling.", "The remaining notes are on the crystal's structure and ground state.", "r²SCAN puts the magnetic metals Cr, Fe and Co too low in energy beside many of their compounds, so one that has been made can seem unstable, most of all where that element is among its competing phases.", "r²SCAN can give a metal moments that are too large, or that the real one lacks, and can choose the wrong order."], "values": {"mean_charges_e": {"Hf": 1.07, "V": -0.11, "Fe": -1.59, "Al": -0.21}, "charges_of_unlike_sites_e": {"Fe1": -1.46, "Fe2": -1.72}, "mean_basin_volumes_Å3": {"Hf": 16.3, "V": 14.9, "Fe": 19.6, "Al": 15.5}}, "structure": {"cell": {"a": 8.45, "b": 5.226, "c": 8.88}, "sites": [["Hf", "4c", 0.183, 0, 0], ["Hf", "4c", 0.3138, 0, 0.333], ["V", "4d", 0, 0.2317, 0.2574], ["Fe", "2a", 0, 0, 0.4994], ["Fe", "2b", 0.5, 0, 0.8346], ["Al", "4c", 0.2471, 0, 0.669], ["Al", "4e", 0.5, 0.2431, 0.0771]], "relaxed_in": "r²SCAN", "starting_structure": "a calculated one, made by putting other elements into a structure from the Materials Project or the Crystallography Open Database and relaxing it with the learned potential PET-OMat"}, "ground_state": {"method": "r²SCAN", "program": "our DFT code", "energy_above_hull_meV_per_atom": 54, "magnetic_order": "ferrimagnetic"}, "run_times": {"this_property": ["Our DFT code, r²SCAN single point with Bader charges (12 atoms, 500 k-points, spin-polarised): 1.7 min on 16 vCPUs (AMD EPYC)."]}}